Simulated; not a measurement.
{"formula": "K2PtNp3O12", "space_group": "R-3m", "property": "magnetic ground state among collinear orders", "method": {"name": "r²SCAN", "program": "dft", "known_error": "On compounds of Ce, Yb and the actinides in our tests, it told rightly whether a magnet has a net moment or is an antiferromagnet in 29 of 41, and gave moments to 30 of 43 that have no magnetic order."}, "notes": ["The moments are spins alone, and a site's is that within a sphere whose radius is about 0.4 of its atom's shortest bond.", "A label such as O1 counts that element's sites, in the structure's order.", "The values with spin–orbit coupling rest on a further run, with no atom moved and the spins started along c. All the others leave it out. A small change in an actinide's spin doesn't show that the coupling matters little.", "A partly filled 5f shell has several states in r²SCAN, and a calculation can end in one that is up to 0.1 eV per atom above the lowest, with another gap and another ranking of the magnetic orders.", "The moments on neptunium are the spins alone, without the orbital moment, which opposes the spin and is usually as large or larger. The real moments on neptunium, and their order, may be quite different, or they may vanish.", "r²SCAN puts the filled 5f levels of neptunium too high and the empty ones too low, so the real gap may be much wider than r²SCAN's, as it was by 1.5 to 2 eV in our tests of three dioxides.", "With spin–orbit coupling a gap in r²SCAN is usually too narrow, so it needn't be nearer the real one than the gap without."], "caution": "Some of these results are doubtful; see the notes after them.", "structure": {"cell": {"a": 7.798, "c": 17.754}, "sites": [["K", "6c", 0, 0, 0.3496], ["Pt", "3a", 0, 0, 0], ["Np", "9d", 0.5, 0, 0.5], ["O", "18h", 0.1237, 0.8763, 0.9403], ["O", "18h", 0.1256, 0.8744, 0.1956]], "relaxed_in": "r²SCAN", "starting_structure": "a calculated one from the Alexandria database"}, "values": {"magnetic_order": "ferrimagnetic", "kind_of_order_is_decided_in_this_method": false, "net_moment_μB_per_formula_unit": 1.0, "magnetisation_T": 0.037, "site_moments_μB": {"Np": [0.99, -1.0], "O1": [0.04, -0.04], "O2": [0.0, -0.06]}, "with_spin_orbit": {"sizes_of_spin_moments_μB": {"Np": 0.92}, "net_spin_moment_μB_per_formula_unit": 0.95}, "without_it_on_the_same_k_points": {"sizes_of_spin_moments_μB": {"Np": 0.99}, "net_spin_moment_μB_per_formula_unit": 1.0}, "list_of_orders": [{"order": "the ground state's order (spins opposed in 2/3 of the Np–Np pairs at 3.90 Å, 2/3 at 6.33 Å and 2/3 at 6.75 Å)", "energy_meV_per_magnetic_atom": -7.0}, {"order": "spins opposed in 2/3 of the Np–Np pairs at 3.90 Å, 2/3 at 6.33 Å and 1/3 at 6.75 Å", "energy_meV_per_magnetic_atom": -6.7}, {"order": "spins opposed in 2/3 of the Np–Np pairs at 3.90 Å, 1/3 at 6.33 Å and 2/3 at 6.75 Å", "energy_meV_per_magnetic_atom": -6.6}, {"order": "spins opposed in 2/3 of the Np–Np pairs at 3.90 Å, 1/3 at 6.33 Å and 1/3 at 6.75 Å", "energy_meV_per_magnetic_atom": -6.6}, {"order": "parallel spins", "energy_meV_per_magnetic_atom": 0}]}, "ground_state": {"method": "r²SCAN", "program": "dft", "energy_above_hull_meV_per_atom": 71}, "notes_on_the_results": {"notes": ["By their coarse meshes of k-points, the list's energies can be several meV off.", "The magnetic order is undecided, since the lowest states are too close to rank with confidence. One of them has opposed spins and no net moment, and the values are for another. Spins are opposed in 2/3 of the Np–Np pairs at 3.90 Å.", "This is the lowest state found from seven collinear starts. The list's distances and energies, per Np, are from rougher runs with fewer k-points, on the structure relaxed from parallel spins. With the full k-points, and relaxed only where that promised a gain, this state lies 7.0 meV per Np below parallel spins. Relaxing this order promised next to no gain, so its structure is the one to which the parallel start relaxed. The gap depends on the order: in r²SCAN and on the same k-points, another state, with opposed spins and no net moment, has a gap that is 0.07 eV wider. The list leaves out further states, from +0.3 up."]}}